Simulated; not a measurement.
{"material": "amorphous B₅₀N₃₀Si₁₄H₆ at 2.748 g/cm³", "family": "covalent amorphous films", "design": {"base": "B", "second": "Si", "second_percent": 14, "third": "N", "third_percent": 30, "fourth": "H", "fourth_percent": 6, "packing": 96}, "nominal_atomic_percent": {"B": 50.0, "H": 6.0, "N": 30.0, "Si": 14.0}, "method": "One cell of this glass, which learned potentials quenched from the melt and DFT then relaxed. One cell's values scatter about the glass's. Springs hindered gas molecules from forming while it was hot, and where there is Si they also hinder any O from bonding to C or H. The density is an input. So fast a quench leaves far more dangling bonds than a real film has, and the composition may really crystallise or unmix. VASP then calculated the cells in r²SCAN+rVV10 at one k-point, without spin. A cell counts as relaxed if no force is over 0.15 eV/Å. A learned potential proposes how the ions follow a strain or a field, and directions in which it slides are pinned. That can leave one cell's modulus a fifth too high. The moduli are Voigt's averages, an upper bound. Neighbours are counted within 0.4 Å of the sum of their covalent radii but not across four-membered rings, and their means are over the atoms other than hydrogen. The mean bond length averages each kind of bond's median, and leaves out bonds to hydrogen. The formation energy is from the elements' crystals and molecules, whose runs had their own cutoff and k-meshes, with no correction. The electrons' responses are plain r²SCAN's. The spectrum is of independent electrons on a finer mesh, with the empty bands raised by HSE06's shift. The index is at 633 nm, from ε∞ in a finite field, with that spectrum's dispersion. A defect's absorption can pull a cell's index below √ε∞.", "check_against_measurements": {"summary": "Against measurements on deposited films, at their measured densities, this method's mean error, and its root-mean-square error in a change, were: Young's modulus 15% high and 31% (9 cases, and 4 with no value); index 31% high and 76% (10 cases, and 7 with no value); dielectric constant κ 4% low and 23% (13 cases, and 1 with no value). Over amorphous materials of all sorts, they were 1% high and 2% for 50 bond lengths, and 1% high and 13% for 53 coordination numbers. The index did no better than predicting no change. No formation energy or thermal conductivity was compared.", "properties": {"Young's modulus": {"bar": "missed, with an error in a change of 31%, against a bar of 22% and 143% for predicting no change", "least_change_taken_as_resolved": "37%"}, "dielectric constant κ": {"bar": "missed, with an error in a change of 23%, against a bar of 15% and 40% for predicting no change", "least_change_taken_as_resolved": "27%"}, "mean bond length": {"bar": "missed, with an error in a change of 2.7% among films, against a bar of 2% and 22% for predicting no change", "least_change_taken_as_resolved": "4%"}, "mean coordination number": {"bar": "missed, with an error in a change of 13% (15% among films), against a bar of 10% and 69% for predicting no change", "least_change_taken_as_resolved": "17%"}}, "failed": {"refractive index": "an error in a change of 76%, against a bar of 3.5% and 18% for predicting no change"}}, "atoms_in_the_cell": {"B": 51, "H": 6, "N": 31, "Si": 14}, "density_g_per_cm3": 2.748, "youngs_modulus_gpa": 302.3, "mean_coordination": 4.115, "mean_bond_length_angstrom": 1.717, "formation_energy_ev_per_atom": -0.377, "pressure_gpa": 3.966, "static_dielectric_constant": 14.002, "refractive_index": 2.874, "bulk_modulus_gpa": 191.253, "shear_modulus_gpa": 122.234, "electronic_dielectric_constant": 8.911, "hse06_gap_between_levels_at_gamma_ev": 1.358, "failures": [], "structure_from_the_learned_potential": {"cubic_cell_side_angstrom": 9.423, "positions_angstrom": {"B": [[1.009, 3.12, 1.242], [4.757, 2.24, 7.937], [0.952, 1.975, 7.983], [1.664, 3.933, 2.582], [8.85, 1.999, 6.993], [3.179, 7.573, 7.669], [9.408, 1.652, 5.332], [6.591, 6.021, 5.98], [1.353, 1.613, 0.234], [6.911, 5.51, 9.289], [1.913, 1.229, 3.94], [2.127, 2.199, 6.419], [8.333, 8.96, 3.838], [1.098, 3.349, 9.009], [1.139, 8.824, 2.635], [7.448, 2.819, 9.319], [6.623, 4.381, 3.168], [3.456, 6.791, 5.578], [6.228, 0.26, 2.36], [7.934, 4.696, 8.286], [6.347, 7.696, 6.763], [5.807, 3.189, 8.78], [8.873, 3.142, 8.429], [3.641, 3.02, 6.88], [4.423, 4.9, 1.627], [6.751, 3.517, 5.771], [0.965, 7.874, 5.069], [2.962, 3.508, 3.569], [6.184, 7.791, 8.575], [4.231, 9.073, 9.291], [7.787, 4.867, 6.583], [5.37, 6.361, 7.213], [0.002, 6.486, 3.206], [0.397, 1.674, 1.836], [8.77, 8.481, 8.8], [6.972, 5.953, 4.109], [1.953, 3.516, 7.497], [6.029, 4.715, 4.774], [2.045, 5.487, 4.472], [8.31, 6.382, 5.708], [5.208, 2.627, 2.362], [2.091, 4.402, 0.865], [6.275, 4.895, 7.505], [3.11, 0.973, 0.076], [4.363, 1.454, 4.349], [5.393, 3.466, 6.999], [3.574, 9.18, 2.801], [0.386, 6.554, 0.644], [4.496, 4.123, 4.693], [8.556, 3.431, 5.871], [6.389, 4.154, 0.653]], "H": [[2.087, 0.492, 0.664], [2.012, 5.939, 9.021], [7.517, 8.315, 4.412], [0.454, 8.686, 1.506], [1.487, 8.869, 5.446], [3.08, 4.146, 7.601]], "N": [[3.261, 0.699, 3.825], [3.577, 8.861, 6.854], [1.75, 5.892, 0.604], [4.99, 8.884, 2.446], [8.391, 0.897, 4.572], [0.305, 7.996, 3.659], [7.595, 8.985, 2.227], [6.751, 6.965, 0.174], [4.088, 6.204, 2.071], [1.043, 0.867, 2.867], [2.002, 6.685, 5.217], [8.458, 5.924, 4.285], [5.664, 9.144, 8.967], [1.05, 5.126, 3.426], [7.921, 3.839, 2.875], [0.211, 7.361, 8.909], [4.335, 2.83, 3.782], [3.569, 7.753, 9.141], [7.53, 1.015, 7.04], [3.103, 4.528, 4.561], [5.405, 0.81, 5.09], [3.54, 4.162, 0.774], [3.923, 6.443, 6.904], [4.361, 7.467, 4.657], [9.225, 7.528, 6.165], [2.52, 8.326, 2.283], [8.961, 6.524, 1.774], [1.415, 1.831, 5.149], [5.658, 4.112, 2.043], [6.528, 6.717, 2.994], [6.362, 1.671, 2.396]], "Si": [[4.953, 7.27, 3.097], [4.939, 8.68, 5.788], [9.025, 4.238, 4.113], [7.437, 7.293, 1.695], [1.076, 6.944, 7.375], [3.215, 0.951, 7.52], [0.313, 4.699, 7.235], [6.398, 1.201, 8.413], [6.954, 1.549, 5.401], [2.981, 7.118, 1.155], [7.873, 2.482, 1.824], [4.131, 2.534, 0.63], [8.721, 0.251, 0.927], [8.061, 8.682, 7.024]]}}, "structure_relaxed_by_dft": {"cubic_cell_side_angstrom": 9.423, "positions_angstrom": {"B": [[1.077, 3.061, 1.163], [4.762, 2.244, 7.819], [1.027, 1.893, 7.856], [1.804, 3.696, 2.602], [8.867, 1.971, 6.993], [3.185, 7.565, 7.644], [0.001, 1.7, 5.312], [6.646, 6.151, 5.922], [1.335, 1.574, 0.177], [6.89, 5.535, 9.362], [1.932, 1.237, 3.939], [2.127, 2.265, 6.375], [8.323, 9.017, 3.855], [1.148, 3.289, 8.955], [1.129, 8.857, 2.604], [7.417, 2.879, 9.292], [6.619, 4.408, 3.21], [3.396, 6.734, 5.528], [6.219, 0.273, 2.35], [7.869, 4.63, 8.337], [6.299, 7.65, 6.833], [5.758, 3.276, 8.767], [8.881, 3.098, 8.373], [3.654, 3.144, 6.778], [4.395, 4.927, 1.675], [6.808, 3.428, 5.735], [0.976, 7.846, 5.048], [3.15, 3.425, 3.596], [6.222, 7.846, 8.578], [4.232, 9.096, 9.264], [7.581, 4.741, 6.573], [5.325, 6.244, 7.175], [9.232, 6.733, 3.235], [0.426, 1.703, 1.844], [8.758, 8.51, 8.836], [7.002, 6.006, 4.166], [1.948, 3.588, 7.445], [6.073, 4.759, 4.892], [2.037, 5.34, 4.414], [8.287, 6.453, 5.681], [5.209, 2.645, 2.422], [2.08, 4.375, 0.717], [6.134, 4.853, 7.82], [3.196, 1.012, 0.041], [4.397, 1.383, 4.367], [5.422, 3.518, 6.959], [3.569, 9.182, 2.801], [0.372, 6.576, 0.684], [4.534, 4.061, 4.973], [8.581, 3.43, 5.891], [6.361, 4.204, 0.718]], "H": [[2.133, 0.56, 0.622], [1.983, 5.976, 9.036], [7.507, 8.353, 4.435], [0.462, 8.68, 1.514], [1.561, 8.816, 5.41], [3.177, 4.166, 7.56]], "N": [[3.263, 0.685, 3.839], [3.547, 8.871, 6.855], [1.724, 5.89, 0.619], [4.993, 8.882, 2.455], [8.408, 0.945, 4.544], [0.259, 8.076, 3.667], [7.592, 9.009, 2.233], [6.749, 7.0, 0.185], [4.083, 6.235, 2.07], [1.065, 0.887, 2.857], [1.942, 6.59, 5.103], [8.543, 5.939, 4.293], [5.689, 9.185, 8.958], [1.112, 4.72, 3.407], [7.893, 3.825, 2.893], [0.167, 7.373, 8.944], [4.461, 2.769, 3.887], [3.567, 7.763, 9.124], [7.549, 0.985, 7.003], [3.207, 4.521, 4.496], [5.426, 0.713, 5.09], [3.514, 4.185, 0.81], [3.863, 6.411, 6.868], [4.326, 7.438, 4.665], [9.201, 7.576, 6.169], [2.502, 8.334, 2.276], [8.95, 6.554, 1.823], [1.427, 1.9, 5.099], [5.634, 4.148, 2.113], [6.532, 6.726, 3.023], [6.37, 1.684, 2.376]], "Si": [[4.941, 7.277, 3.119], [4.926, 8.621, 5.828], [9.028, 4.227, 4.091], [7.395, 7.329, 1.708], [1.001, 6.944, 7.404], [3.214, 0.992, 7.496], [0.236, 4.713, 7.181], [6.35, 1.261, 8.333], [6.944, 1.518, 5.371], [2.979, 7.138, 1.144], [7.867, 2.493, 1.794], [4.166, 2.548, 0.688], [8.739, 0.294, 0.975], [8.003, 8.658, 7.059]]}}, "run_times": ["melt and quenches on learned NEPs in LAMMPS, and an anneal on PET-MAD-S 1.6, 6 runs (102 to 107 atoms): 5,019 to 6,619 s each on 4 vCPUs (AMD EPYC).", "r²SCAN+rVV10 relaxation in VASP, 6 runs (102 to 107 atoms): 607 to 1,612 s each on 16 vCPUs (AMD EPYC).", "r²SCAN response to a field in VASP, 4 runs (102 to 107 atoms): 777 to 1,302 s each on 16 vCPUs (AMD EPYC).", "r²SCAN+rVV10 force constants in VASP, 3 runs (102 to 105 atoms): 652 to 979 s each on 16 vCPUs (AMD EPYC).", "r²SCAN+rVV10 elastic constants in VASP, 6 runs (102 to 107 atoms): 498 to 1,426 s each on 16 vCPUs (AMD EPYC, Intel Xeon).", "HSE06 levels in VASP, 4 runs (102 to 107 atoms): 45 to 70 s each on 16 vCPUs (AMD EPYC, Intel Xeon).", "r²SCAN optical spectrum in VASP, 4 runs (102 to 107 atoms): 193 to 351 s each on 16 vCPUs (AMD EPYC, Intel Xeon).", "r²SCAN+rVV10 force constants in VASP, with no result: 715 s on 16 vCPUs (AMD EPYC)."]}